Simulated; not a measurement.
{"formula": "CoV2O6·2H2O", "space_group": "Pnma", "property": "magnetic ground state among collinear orders", "method": {"name": "r²SCAN+U (U = 2.3 eV on Co and 1 eV on V)", "program": "dft", "known_error": "On oxides and halides with a U in our tests, it told rightly whether a magnet has a net moment or is an antiferromagnet in 158 of 184, missed measured ordered moments by 0.3 μB on average, and gave an order to 10 of 11 that really have none. Its competing phases and elements may have used any of our builds. Put on one zero, their energies agreed within 0.13 meV per atom in nine of ten, but about one magnetic run in fifty ended in another state."}, "notes": ["The moments are spins alone, and a site's is that within a sphere whose radius is about 0.4 of its atom's shortest bond.", "In our tests on oxides, the gap in r²SCAN with a U missed measured ones by 0.5 eV on average, and was about as often too wide as too narrow."], "caution": "Some of these results are doubtful; see the notes after them.", "structure": {"cell": {"a": 5.59, "b": 10.695, "c": 11.789}, "sites": [["Co", "4c", 0.0174, 0.25, 0.0394], ["V", "8d", 0.1917, 0.5301, 0.1736], ["O", "4c", 0.1922, 0.25, 0.3739], ["O", "4c", 0.3456, 0.25, 0.9476], ["O", "8d", 0.0048, 0.0703, 0.7113], ["O", "8d", 0.1198, 0.6131, 0.0624], ["O", "8d", 0.1662, 0.1204, 0.1447], ["H", "4c", 0.0429, 0.25, 0.4157], ["H", "4c", 0.161, 0.25, 0.2933], ["H", "8d", 0.1138, 0.678, 0.4006]], "relaxed_in": "r²SCAN+U (U = 2.3 eV on Co and 1 eV on V)", "starting_structure": "a measured one from the Crystallography Open Database"}, "values": {"magnetic_order": "antiferromagnetic", "kind_of_order_is_decided_in_this_method": false, "net_moment_μB_per_formula_unit": 0.0, "site_moments_μB": {"Co": [2.61, -2.61]}, "list_of_orders": [{"order": "spins opposed in all of the Co–Co pairs at 5.43 Å, all at 5.59 Å, half at 5.70 Å and half at 7.37 Å", "energy_meV_per_magnetic_atom": -0.3}, {"order": "the ground state's order (spins opposed in all of the Co–Co pairs at 5.43 Å, none at 5.59 Å, none at 5.70 Å and none at 7.37 Å)", "energy_meV_per_magnetic_atom": -0.3}, {"order": "spins opposed in all of the Co–Co pairs at 5.43 Å, none at 5.59 Å, all at 5.70 Å and all at 7.37 Å", "energy_meV_per_magnetic_atom": -0.3}, {"order": "spins opposed in half of the Co–Co pairs at 5.43 Å, none at 5.59 Å, none at 5.70 Å and all at 7.37 Å", "energy_meV_per_magnetic_atom": -0.2}, {"order": "parallel spins", "energy_meV_per_magnetic_atom": 0}]}, "ground_state": {"method": "r²SCAN+U", "program": "dft", "energy_above_hull_meV_per_atom": 0}, "notes_on_the_results": {"notes": ["By their coarse meshes of k-points, the list's energies can be several meV off.", "The lowest orders that were compared lie within 1 meV per magnetic atom of each other, so in this method the crystal would order only below about 10 K, if at all, unless other pairs of spins couple more strongly.", "The magnetic order is undecided, since the lowest states are too close to rank with confidence. One of them has a net moment of 1.5 μB per formula unit, and the values are for another. Spins are opposed in all of the Co–Co pairs at 5.43 Å and in none at 5.59 Å. The spins form alternating (010) layers, 5.3 Å apart.", "This is the lowest state found from 13 collinear starts. The list's distances and energies, per Co, are from rougher runs with fewer k-points, on the structure relaxed from parallel spins. With the full k-points, and relaxed only where that promised a gain, this state lies 0.3 meV per Co below parallel spins. Relaxing this order promised next to no gain, so its structure is the one to which the parallel start relaxed. The gap depends on the order: in r²SCAN+U and on the same k-points, another state, with a net moment of 1.5 μB per formula unit, has a gap that is 0.07 eV narrower. The list leaves out further states, from −0.2 up.", "The electrons with a U may settle in several states, and this is the lowest that a search found in this cell."]}}